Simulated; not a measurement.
{"formula": "LuHI2", "space_group": "P6_3/mmc", "property": "spin–orbit splittings at the band edges", "method": {"name": "r²SCAN with spin–orbit coupling", "program": "dft", "known_error": "In our tests on 11 semiconductors with no atom heavier than tellurium, r²SCAN's split-off energies were typically 5% under the measured ones (in Carrier and Wei, arXiv:cond-mat/0403409), while its gaps are usually too narrow, and its spin splittings have had only one test against measurement (Sakano et al., arXiv:1205.3005)."}, "notes": ["The bands, and so the gap, were made self-consistent with spin–orbit coupling, with no atom moved.", "The crystal has an inversion, which with time reversal keeps every level twofold, so no band's spins are split.", "Coordinates of k are in the reciprocal axes of the conventional cell.", "The remaining notes are on the crystal's structure and ground state.", "The gap of a halide in r²SCAN+rVV10 is typically 25 to 35% too narrow, by our tests.", "With spin–orbit coupling a gap in r²SCAN+rVV10 is usually too narrow, so it needn't be nearer the real one than the gap without."], "structure": {"cell": {"a": 3.9, "c": 15.384}, "sites": [["Lu", "2b", 0, 0, 0.25], ["H", "2c", "1/3", "2/3", 0.25], ["I", "4f", "1/3", "2/3", 0.6148]], "relaxed_in": "r²SCAN+rVV10", "starting_structure": "a calculated one from the Alexandria database"}, "values": {"r²SCAN_gap_without_the_coupling_eV": 3.19, "r²SCAN_gap_with_the_coupling_eV": 3.03, "valence_top_at": "Γ", "conduction_bottom_at": "near k = (0.21, 0, 0)", "valence_spin_splitting_meV": 0, "valence_spin_splitting_coefficient_α_eV_Å": 0, "conduction_spin_splitting_meV": 0, "conduction_spin_splitting_coefficient_α_eV_Å": 0}, "ground_state": {"method": "r²SCAN+rVV10", "program": "dft", "energy_above_hull_meV_per_atom": 0, "magnetic_order": "none"}, "notes_on_the_results": {"notes": ["Without the coupling, neither edge is a threefold level that lies clear of the other bands, so no split-off energy is given."]}, "run_times": {"this_property": ["r²SCAN single point, 2 runs (8 atoms): 13 s (72 k-points) and 15 s (300 k-points) on 4 vCPUs (Intel Xeon).", "r²SCAN single point with band energies, 3 runs (8 atoms, 72 k-points): from 13 s (bands at 14 k-points) to 26 s (bands at 57 k-points) on 4 vCPUs (Intel Xeon), summing to 56 s.", "r²SCAN+SOC single point with band energies (8 atoms, 72 k-points, with a search for the band edges over many further k-points): 10 s on 16 vCPUs (Intel Xeon).", "Together these used 8.3 vCPU-minutes."]}}